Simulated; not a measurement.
{"formula": "RbMgVBr6", "space_group": "C2", "property": "refractive index and optical absorption", "method": {"name": "r²SCAN+U+rVV10 by independent particles, moved to HSE06's gap, without excitons, local fields, phonons or spin–orbit coupling", "program": "dft", "known_error": "We have no test on magnets, and in our tests on 54 other crystals with direct gaps over 1.2 eV, it missed the refractive index measured below the gap by 3% on average."}, "notes": ["In a magnet one shift for all transitions is crude, and those within an ion's own shell, which colour many such crystals, are missing.", "The onsets share the error of HSE06's gap. In our tests on 44 magnetic insulators of 3d metals, HSE06 missed the measured gap, mostly an edge of absorption, by 0.7 eV on average, and was usually too wide.", "Coordinates of k are in the reciprocal axes of the conventional cell.", "The remaining notes are on the crystal's structure and ground state.", "The crystal's structure is within 0.1 Å of space group P312.", "In our tests on five chlorides and bromides, the gap in r²SCAN with a U was up to 1.5 eV too narrow.", "r²SCAN+U+rVV10 can choose the wrong magnetic order, or give one to a crystal that really has none.", "With a U, an order of the d orbitals can distort a crystal far more than it really does."], "caution": "Some of these results are doubtful; see the notes after them.", "structure": {"cell": {"a": 6.728, "b": 11.664, "c": 7.542, "beta": 90.34}, "sites": [["Rb", "2a", 0, 0, 0], ["Mg", "2b", 0, 0.3332, 0.5], ["V", "2b", 0, 0.6676, 0.5], ["Br", "4c", 0.127, 0.5053, 0.7], ["Br", "4c", 0.1752, 0.8125, 0.6977], ["Br", "4c", 0.1909, 0.1801, 0.6967]], "relaxed_in": "r²SCAN+U+rVV10 (U = 1 eV on V)", "starting_structure": "a calculated one from the Alexandria database"}, "values": {"refractive_index_at_long_wavelengths": 1.79, "electronic_permittivity": 3.22, "refractive_index_at_589_nm": 1.85, "refractive_index_at_589_nm_by_polarisation": {"at 17° from c": 1.82, "along b": 1.86, "at 17° from a": 1.87}, "birefringence_at_long_wavelengths": 0.03, "birefringence_at_589_nm": 0.048, "abbe_number": null, "onset_of_direct_absorption_at_1_per_μm_eV": 2.73, "onset_above_band_gap_eV": 0.08, "onset_of_direct_absorption_at_10_per_μm_eV": 4.11, "direct_absorption_at_589_nm_per_μm": 0, "efficiency_of_an_ideal_solar_cell_0.5_μm_thick_by_direct_absorption_percent": 6.2}, "ground_state": {"method": "r²SCAN+U+rVV10", "program": "dft", "energy_above_hull_meV_per_atom": 39, "magnetic_order": "ferromagnetic", "kind_of_order_is_decided_in_this_method": false}, "notes_on_the_results": {"notes": ["Every transition is moved up by 1.25 eV, which makes the least direct gap 2.67 eV, as in HSE06. The band gap in HSE06 is 2.65 eV, and without phonons nothing is absorbed between the two.", "The transition across r²SCAN+U+rVV10's least direct gap, at the zone-boundary point k = (0, 1, 0), is weak: its Kane energy 2|p|²/m is 0.04 eV, as a mean over polarisations. No transition at that point up to 3.0 eV higher has a mean Kane energy of 1 eV.", "Some polarisation reaches 1 per μm at 2.69 eV, but from 2.94 to 3.18 eV none does, and only at 3.27 eV do they all. The first polarisation lies along a and the last at 19° from c, 72° apart. In between, the strongest absorption falls back to 0.23 per μm, at 3.16 eV.", "Up to 10 eV, the mean ε₂, smoothed by 0.1 eV, has peaks of 0.59 at 3.4 eV, 0.62 at 4.1 eV, 2.5 at 6.2 eV and 1.7 at 7.1 eV.", "The mean index rises by 0.0616 from 656 to 486 nm, for an Abbe number of 13.8, which doesn't count, since the crystal absorbs at or near those wavelengths.", "Sunlight (AM1.5G) offers 4.5 mA/cm² above the band gap of 2.65 eV, of which a film 500 nm thick on a mirror, with no reflection at its front, absorbs 2.9. With only the radiative loss of a perfect absorber with that gap, a film's efficiency would be 6.2%.", "A weaker band lies below the main absorption, and the onset at 1 per μm may be either's.", "The remaining notes are on the crystal's structure and ground state.", "The crystal's relaxation began in space group P312 with 9 atoms in the primitive cell, and didn't keep that symmetry.", "The magnetic order is undecided, since the lowest states are too close to rank with confidence.", "The gap depends on the order: in r²SCAN+U+rVV10 and on the same k-points, another state, with opposed spins and no net moment, has a gap that is 0.11 eV wider."]}, "run_times": {"this_property": ["HSE06 single point with band energies (9 atoms, 3×3×3 k-mesh, bands at 5 k-points, spin-polarised): 1.8 min on 16 vCPUs (AMD EPYC).", "r²SCAN+U+rVV10 single point with independent-particle optics (9 atoms, 144 k-points, 36-point k-mesh for the optics, 95 bands, k·p interpolation between the k-points, spin-polarised): 24 s on 16 vCPUs (AMD EPYC).", "r²SCAN+U+rVV10 single point with independent-particle optics (9 atoms, 144 k-points, 1 k-point for the optics, 21 empty bands, spin-polarised): 83 s on 16 vCPUs (Intel Xeon).", "Together these used 57 vCPU-minutes."]}}